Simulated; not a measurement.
{"formula": "Ni2AlSi", "space_group": "P6_3/mmc", "property": "Bader charges", "method": {"name": "r²SCAN, with Bader's analysis of the density", "program": "our DFT code", "known_error": "In our tests on over 100 crystals, our DFT code's and VASP's mean charges of an element differed by 0.01 e in the median, and by about 0.3 e at most, in perchlorates, where our DFT code's match a calculation with all the electrons."}, "notes": ["A Bader charge is not an oxidation state: in a salt it's usually smaller, and in an alloy it also counts how the atoms share the space.", "Our own script averages the atoms' charges, and gives any maximum of the density on a bond between two like atoms of a non-metal or metalloid to those atoms.", "Electrons between the atoms, as in an electride, count as an atom's unless the density has a maximum there."], "values": {"mean_charges_e": {"Ni": -1.17, "Al": 2.05, "Si": 0.28}, "mean_basin_volumes_Å3": {"Ni": 14.7, "Al": 5.7, "Si": 12.8}}, "structure": {"cell": {"a": 3.826, "c": 7.564}, "sites": [["Ni", "4f", "1/3", "2/3", 0.5831], ["Al", "2c", "1/3", "2/3", 0.25], ["Si", "2a", 0, 0, 0]], "relaxed_in": "r²SCAN", "starting_structure": "a calculated one from the Alexandria database"}, "ground_state": {"method": "r²SCAN", "program": "our DFT code", "energy_above_hull_meV_per_atom": 0, "magnetic_order": "none"}, "run_times": {"this_property": ["Our DFT code, r²SCAN single point with Bader charges (8 atoms, 1,183 k-points): 36 s on 4 vCPUs (AMD EPYC)."]}}